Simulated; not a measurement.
{"formula": "La2Hf2O7", "space_group": "Fd-3m", "property": "point defect", "of": {"defect": "Hf on La's site"}, "method": {"name": "HSE06 supercell at one k-point, with the atoms held where r²SCAN left them after a search in PBEsol, and corrected for its size", "program": "VASP 6.6.1, with our DFT code for the band gap and the permittivities, and pydefect 0.10.1 for the correction", "known_error": "This sort of defect wasn't checked systematically, but donors' levels deeper than 0.1 eV were 0.3 eV from measured ones on average, and anion vacancies' 0.5 eV."}, "notes": ["The remaining notes are on the crystal's structure and ground state.", "The gap in r²SCAN is typically 20 to 30% too narrow, by our tests."], "caution": "Some of these results are doubtful; see the notes after them.", "values": {"host_band_gap_eV": 5.98, "stable_charges": [1, 0, -2, -3], "transition_levels": [{"charges": "+1/0", "above_valence_band_eV": 5.0, "below_conduction_band_eV": 0.98}, {"charges": "0/-2", "above_valence_band_eV": 5.12, "below_conduction_band_eV": 0.86}, {"charges": "-2/-3", "above_valence_band_eV": 5.62, "below_conduction_band_eV": 0.36}]}, "structure": {"origin_choice": 2, "cell": {"a": 10.773}, "sites": [["La", "16c", 0, 0, 0], ["Hf", "16d", 0.5, 0.5, 0.5], ["O", "8a", 0.125, 0.125, 0.125], ["O", "48f", 0.42, 0.125, 0.125]], "relaxed_in": "r²SCAN", "starting_structure": "a calculated one from the Materials Project"}, "ground_state": {"method": "r²SCAN", "program": "our DFT code", "energy_above_hull_meV_per_atom": 0, "magnetic_order": "none"}, "notes_on_the_results": {"notes": ["Charges from +1 to −3 were calculated, in a supercell of 88 atoms whose images lie 10.8 Å apart. There, at one mean-value k-point, away from Γ, VASP relaxed 20 defect structures with PBEsol, and then, with r²SCAN, the best at each charge that the defect held. A relaxation stops, often at its first step in the second functional, once it is predicted to gain under 4 meV more in the first or 8 meV in the second, and that gain is counted. One that runs out of steps may have up to 50 meV left. The size correction (after Kumagai and Oba) uses a static permittivity of 27.", "VASP then ran HSE06 on five of the defect's structures and on the perfect cell, with the atoms held. Those are the states that were stable in r²SCAN or might become so, and the hybrid hasn't tested any other charge. The valence-band top is the perfect cell's highest level, moved by r²SCAN's step from its k-point to the true top, and the gap of 6.0 eV is HSE06's by our DFT code. These values leave out spin–orbit coupling, which narrows the ground state's gap by 0.06 eV.", "As the Fermi level rises through the gap, the defect's charge goes from +1 to 0, then −2, then −3. (+1/0) lies 5.00 eV above the valence-band top and 0.98 eV below the conduction-band bottom. (0/−2) lies 5.12 eV above the valence-band top and 0.86 eV below the conduction-band bottom. It takes more than one electron at once (negative U), and there the charge −1 lies 0.20 eV higher. (−2/−3) lies 5.62 eV above the valence-band top and 0.36 eV below the conduction-band bottom.", "Counting from the valence-band top, the study from r²SCAN's energies, in the same gap, has (+1/0) at 4.84 eV; (0/−2) at 5.07 eV; (−2/−3) at 5.46 eV.", "At a charge of +1, it has 5 O at 2.00 to 2.12 Å, where La had 8 O at 2.33 to 2.64 Å (of which 3 O are now 3.25 to 3.58 Å away), and lies 0.7 Å off the site. At a charge of 0, with one unpaired electron and 82% of the atoms' spin on three La, it has 5 O at 1.94 to 2.12 Å, where La had 8 O at 2.33 to 2.64 Å (of which 3 O are now 3.31 to 3.63 Å away), and lies 0.8 Å off the site. At a charge of −2, with one unpaired electron and 80% of the atoms' spin on three La, it has 5 O at 1.98 to 2.12 Å, where La had 8 O at 2.33 to 2.64 Å (of which 3 O are now 3.12 to 3.58 Å away), and lies 0.7 Å off the site. At a charge of −3, it has 5 O at 1.96 to 2.12 Å, where La had 8 O at 2.33 to 2.64 Å (of which 3 O are now 3.15 to 3.66 Å away), and lies 0.7 Å off the site.", "Where Hf has a partly filled d or f shell, its levels are less sure, since its structures and spins are r²SCAN's, and a hybrid too can misplace such a shell. Much of the conduction-band bottom lies on La, whose 4f levels r²SCAN misplaces, so the defect's levels are less sure than usual.", "Places off the site weren't searched at a charge of +1, and so small an ion may lie lower at one. Only the nearest neighbours are listed, so longer bonds may be left out.", "In the study in r²SCAN, the last electron at a charge of −3 is bound hardly more deeply, if at all, than one that traps itself in the perfect crystal, which gains perhaps 0.65 eV with its self-interaction avoided. So it may belong or pass to the host, and that charge may not be stable. HSE06 often makes so wide a gap too narrow, by a few tenths of an eV or, in the widest, by over 2 eV, so levels may lie further from one edge or both than is given, and one just inside the true gap may be missed.", "The remaining notes are on the crystal's structure and ground state.", "Learned potentials relaxed some other structures of this formula and put them higher, and DFT didn't calculate them, so one may still be lower."]}, "run_times": {"this_property": ["Our DFT code, HSE06 single point with band energies (22 atoms, 16 k-points, bands at 1 k-point): 55 s on 16 vCPUs (AMD EPYC).", "Our DFT code, r²SCAN single point with band energies (22 atoms, 4×4×4 k-mesh, bands at 4 k-points): 9 s on 4 vCPUs (AMD EPYC).", "Our DFT code, r²SCAN DFPT Γ-point phonons, permittivity and Born charges with their ground state (22 atoms, 3×3×3 k-mesh, further k-points of its own for the field's response): 45 s on 16 vCPUs (AMD EPYC).", "pydefect, finite-size charge corrections, 26 runs: 2 to 3 s each on 4 vCPUs, summing to 63 s.", "Its runs, timed or not, include those on the perfect crystal, and the semilocal search for the defect's structures."]}}